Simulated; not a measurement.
{"formula": "Ag3VSe3S", "space_group": "R3m", "property": "surface energy and band edges", "of": {"face": "(0 0 0 1)", "terminations": ["V, with 3 Se at 0.78 Å beneath it as cut", "3 Ag, with S at 0.42 Å beneath it as cut"]}, "method": {"name": "r²SCAN+rVV10 on a slab, with HSE06 for the band edges that are marked so", "program": "dft", "known_error": "In our tests on ten faces, ionisation energies were on average 0.4 eV off in HSE06 and 0.8 in r²SCAN, and up to 1.1 and 1.7 too low (MgO), and seven faces' affinities 0.3 and 0.4 eV off on average, and up to 0.9 and 1.2; the surface energy is untested."}, "notes": ["The band edges given are the crystal's own.", "The surface stress is rough: in our test on one face of a metal, it went from 0.8 to 1.9 N/m with the mesh and the thickness.", "The slab's two sides differ, so its energy and stress are their means, and any pair of numbers is in the order of the terminations.", "The slab is bare and stoichiometric. A learned potential (PET-OMat) chose its cut and starting positions, from which r²SCAN+rVV10 relaxed it, with its middle held. A reconstruction may have been missed.", "The remaining notes are on the crystal's structure and ground state.", "r²SCAN+rVV10 puts Cu's and Ag's filled d levels too high, so such a compound's gap is typically 0.6 to 1.1 eV too narrow, and can close."], "caution": "Some of these results are doubtful; see the notes after them.", "structure": {"cell": {"a": 8.378, "c": 10.852}, "sites": [["Ag", "9b", 0.1674, 0.8326, 0], ["V", "3a", 0, 0, 0.1655], ["Se", "9b", 0.1562, 0.8438, 0.2374], ["S", "3a", 0, 0, 0.9614]], "relaxed_in": "r²SCAN+rVV10", "starting_structure": "a calculated one from the Open Quantum Materials Database", "slab": {"atoms": 40, "thickness_A": 18.1, "surface_cell": {"a": 8.38, "b": 8.38, "gamma": 120.0}}}, "values": {"mean_surface_energy_J_per_m2": 0.54, "ionisation_energy_eV": [4.92, 5.99], "electron_affinity_eV": [4.16, 5.22], "ionisation_energy_hse06_eV": [4.93, 6.53], "electron_affinity_hse06_eV": [3.38, 4.98], "work_function_eV": [4.89, 5.96], "mean_tensile_surface_stress_averaged_over_directions_N_per_m": 0.2, "outer_atoms_move_out_from_slab_middle_A": [{"V": -0.22}, {"Ag": -0.65}]}, "ground_state": {"method": "r²SCAN+rVV10", "program": "dft", "energy_above_hull_meV_per_atom": 92, "magnetic_order": "none"}, "notes_on_the_results": {"notes": ["The slab has next to no gap, because its faces have states of their own or charge passes between them. Moments or a larger reconstruction could open a gap and lower the energy.", "HSE06 was run on a mesh that is coarse for a slab with no gap, so its band edges are less sure.", "The cut breaks 4.9 Ag–Se (2.58 Å) and 1.6 V–S (2.21 Å) bonds per nm², besides 4.9 Ag–V (3.02 Å) contacts, for the two new faces together."]}, "run_times": {"this_property": ["The learned potential PET-OMat, first guess at the structure, which DFT may not use (8 atoms): 7 s on 4 vCPUs (Intel Xeon).", "The learned potential PET-OMat, screening and relaxations of candidate slabs, 3 runs (at most 128 atoms): from 48 s (1 face) to 3.0 min (12 faces) on 16 vCPUs, summing to 4.7 min.", "r²SCAN+rVV10 single point, 19 runs: from 18 s (24 atoms, 9 k-points, cell with vacuum) to 3.3 min (40 atoms, 49 k-points, cell with vacuum) on 16 vCPUs, summing to 26 min.", "r²SCAN+rVV10 single point, 4 runs: from 37 s (8 atoms, 150 k-points) to 73 s (8 atoms, 160 k-points) on 4 vCPUs (Intel Xeon), summing to 3.5 min.", "r²SCAN+rVV10 relaxation in a fixed cell, 8 runs (cell with vacuum): from 28 s (40 atoms, 25 k-points, 5 steps) to 3.5 min (40 atoms, 25 k-points, 9 steps) on 16 vCPUs, summing to 12 min.", "r²SCAN+rVV10 single point with band energies, 3 runs (cell with vacuum): from 36 s (40 atoms, 49 k-points, bands at 7 k-points) to 4.4 min (64 atoms, 16 k-points, bands at 16 k-points) on 16 vCPUs, summing to 6.0 min.", "r²SCAN+rVV10 single point with band energies, 2 runs (8 atoms, bands at 1 k-point): 15 s (80 k-points) and 23 s (108 k-points) on 4 vCPUs (Intel Xeon).", "HSE06 single point with band energies (8 atoms, 80 k-points, bands at 3 k-points): 46 s on 16 vCPUs (AMD EPYC).", "HSE06 single point, 3 runs (cell with vacuum): from 2.6 min to 3.8 min (both of those: 24 atoms, 9 k-points) on 16 vCPUs (Intel Xeon), summing to 9.8 min.", "Together these used 16 vCPU-hours.", "These runs were for 4 cuts of its faces together."]}}